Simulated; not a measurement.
{"formula": "LiTlOs2O8", "space_group": "C2/m", "property": "a calculation that gave no result", "of": {"calculation": "magnetocrystalline anisotropy", "settings": {"functional": "r2SCAN", "self-consistent": false}}, "method": {"name": "magnetocrystalline anisotropy, for the crystal as relaxed in r²SCAN", "program": "dft"}, "notes": ["The remaining notes are on the crystal's structure and ground state.", "Without a U, r²SCAN can turn an insulating oxide or halide with moments into a metal.", "r²SCAN can give a metal moments that are too large, or that the real one lacks, and can choose the wrong order."], "caution": "The crystal's structure or ground state is in some doubt; see the notes after the results.", "structure": {"cell": {"a": 8.377, "b": 5.961, "c": 7.909, "beta": 95.55}, "sites": [["Li", "2a", 0, 0, 0], ["Tl", "2c", 0, 0, 0.5], ["Os", "4i", 0.385, 0, 0.2094], ["O", "4i", 0.2441, 0, 0.0347], ["O", "4i", 0.3252, 0, 0.4144], ["O", "8j", 0.0092, 0.2486, 0.8027]], "relaxed_in": "r²SCAN", "starting_structure": "a calculated one from the Alexandria database"}, "ground_state": {"method": "r²SCAN", "program": "dft", "energy_above_hull_meV_per_atom": 47, "magnetic_order": "ferromagnetic", "kind_of_order_is_decided_in_this_method": false}, "notes_on_the_results": {"notes": ["The anisotropy is not settled, since the spins' response to spin–orbit coupling could not be solved.", "The remaining notes are on the crystal's structure and ground state.", "The magnetic order is undecided, since the lowest states are too close to rank with confidence."]}, "run_times": {"this_calculation": ["r²SCAN single point with force-theorem magnetic anisotropy, stopped by an error (12 atoms, 243 k-points, spin-polarised): 51 s on 16 vCPUs (Intel Xeon)."]}}